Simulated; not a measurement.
{"formula": "YAlTe3", "space_group": "Ama2", "property": "Bader charges", "method": {"name": "r²SCAN+rVV10, with Bader's analysis of the density", "program": "our DFT code", "known_error": "In our tests on over 100 crystals, our DFT code's and VASP's mean charges of an element differed by 0.01 e in the median, and by about 0.3 e at most, in perchlorates, where our DFT code's match a calculation with all the electrons."}, "notes": ["Sites are numbered by element in the order of the structure's list, and are given only where an element's atoms differ by 0.05 e or more.", "A Bader charge is not an oxidation state: in a salt it's usually smaller, and in an alloy it also counts how the atoms share the space.", "Our own script averages the atoms' charges, and gives any maximum of the density on a bond between two like atoms of a non-metal or metalloid to those atoms.", "The values leave out spin–orbit coupling.", "The remaining notes are on the crystal's structure and ground state.", "The gap in r²SCAN+rVV10 is typically 20 to 30% too narrow, by our tests.", "With spin–orbit coupling a gap in r²SCAN+rVV10 is usually too narrow, so it needn't be nearer the real one than the gap without."], "structure": {"cell": {"a": 4.271, "b": 23.837, "c": 7.096}, "sites": [["Y", "4b", 0.25, 0.1685, 0], ["Al", "4b", 0.25, 0.3772, 0.0767], ["Te", "4b", 0.25, 0.0705, 0.7181], ["Te", "4b", 0.25, 0.2771, 0.24], ["Te", "4b", 0.25, 0.393, 0.7169]], "relaxed_in": "r²SCAN+rVV10", "starting_structure": "a calculated one from the Alexandria database"}, "values": {"mean_charges_e": {"Y": 1.86, "Al": 1.97, "Te": -1.28}, "charges_of_unlike_sites_e": {"Te1": -1.26, "Te2": -1.33, "Te3": -1.25}, "mean_basin_volumes_Å3": {"Y": 16.4, "Al": 8.8, "Te": 49.8}}, "ground_state": {"method": "r²SCAN+rVV10", "program": "our DFT code", "energy_above_hull_meV_per_atom": 38, "magnetic_order": "none"}, "notes_on_the_results": {"notes": ["The basins leave out 3% of the cell, where the density is under 0.001 electrons per bohr³."]}, "run_times": {"this_property": ["Our DFT code, r²SCAN+rVV10 single point with Bader charges (10 atoms, 112 k-points): 43 s on 4 vCPUs (AMD EPYC)."]}}